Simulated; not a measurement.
{"material": "Al(001) on Ta₂C(01−11) (anti-CdI₂ structure)", "family": "metal films on ceramics with which they would react", "design": {"metal": "Al(001)", "substrate": "Ta2C(01-11)"}, "interface": "Al(001) on Ta₂C(01−11) (anti-CdI₂ structure)", "metal_structure": "fcc", "model": "A clean film on a clean face, at 0 K. It is strained to a common cell with at least six of its atoms to a layer, and never to a smaller one or a multiple of that, even where the two lattices match, so it usually meets the face at many different sites. The work of adhesion is the work to part them, or twice the metal's surface energy if that is less. The contact angle follows from it by the Young–Dupré equation.", "method": "r²SCAN+rVV10 with PAW at 450 eV, in the DFT code. The learned potential PET-MAD searched for the face's reconstruction and the film's placing, and DFT relaxed the lowest that it found, with the ceramic's lower half held and the film's outer layers rigid. There is no dipole correction. Each material's crystal and surface energy, and an insulator's band edges, were calculated once beforehand, and aren't among this design's timed runs.", "check_against_measurements": {"summary": "This method failed its check. On 45 pairs that would react, changes in the work of adhesion were 1.3 J/m² from those of liquid drops, mostly read at second hand, where 0.45 was allowed and predicting none gives 0.94. Under half of the large changes had the right sign. The drops' works were divided by 0.78, for temperature. A real drop lies on the products of its reaction, while this film lies on the unreacted crystal. The angle was not scored, and the height and any barrier are unchecked.", "properties": {}}, "caution": "Some of these results are doubtful; see the notes after them.", "work_of_adhesion_J_per_m2": 2.39, "work_to_part_J_per_m2": 3.05, "work_to_part_before_sides_relax_J_per_m2": 3.8, "work_to_part_by_PET_MAD_J_per_m2": 2.85, "given_back_as_sides_relax_J_per_m2": {"film": 0.56, "ceramic": 0.2}, "contact_angle_degrees": 0, "metal_surface_energy_J_per_m2": 1.2, "ceramic_surface_energy_mean_of_both_faces_J_per_m2": 3.0, "first_layer_above_highest_ceramic_atom_angstrom": 1.97, "first_layer_to_nearest_ceramic_atom": {"Al–Ta": {"least_angstrom": 2.72, "mean_angstrom": 2.8, "film_atoms": 9, "film_atoms_near_the_least": 9, "near_means_within_angstrom": 0.35}, "Al–C": {"least_angstrom": 2.07, "mean_angstrom": 2.92, "film_atoms": 9, "film_atoms_near_the_least": 4, "near_means_within_angstrom": 0.35}}, "in_the_top_angstrom_of_a_cell_of_the_bare_face": "1 C and 2 Ta", "area_angstrom2": 69.7, "film_principal_strains": [0.0145, -0.0405], "angle_as_laid_between_film_shortest_in_plane_bond_and_face_shortest_repeat_degrees": 27.3, "k_mesh": [4, 2, 1], "crystals": ["Ta₂C is indexed in P-3m1, with a = 3.103 Å, c = 4.933 Å, as DFT relaxed it. It started from the Crystallography Open Database's entry 8101059, which PET-MAD relaxed first."], "structure_relaxed_by_PET_MAD": {"cell_angstrom": [[6.206, 0.0, 0.0], [-3.103, 11.234, 0.0], [0.0, 0.0, 26.848]], "elements": ["Ta", "Ta", "Ta", "Ta", "C", "C", "C", "C", "Ta", "Ta", "Ta", "Ta", "Ta", "Ta", "Ta", "Ta", "C", "C", "C", "C", "Ta", "Ta", "Ta", "Ta", "Ta", "Ta", "Ta", "Ta", "C", "C", "C", "C", "Ta", "Ta", "Ta", "Ta", "Ta", "Ta", "Ta", "Ta", "C", "C", "C", "C", "Ta", "Ta", "Ta", "Ta", "Al", "Al", "Al", "Al", "Al", "Al", "Al", "Al", "Al", "Al", "Al", "Al", "Al", "Al", "Al", "Al", "Al", "Al", "Al", "Al", "Al", "Al", "Al", "Al", "Al", "Al", "Al", "Al", "Al", "Al", "Al", "Al", "Al", "Al", "Al", "Al"], "positions_angstrom": [[1.552, 1.054, 5.564], [0.0, 6.671, 5.564], [4.655, 1.054, 5.564], [3.103, 6.671, 5.564], [0.0, 2.546, 5.5], [-1.551, 8.163, 5.5], [3.103, 2.546, 5.5], [1.552, 8.163, 5.5], [1.552, 4.025, 5.847], [0.0, 9.642, 5.847], [4.654, 4.025, 5.847], [3.103, 9.642, 5.847], [-0.0, 2.325, 7.819], [-1.552, 7.942, 7.819], [3.102, 2.325, 7.819], [1.551, 7.942, 7.819], [1.551, 3.856, 7.987], [-0.0, 9.474, 7.987], [4.654, 3.856, 7.987], [3.103, 9.474, 7.987], [-0.0, 5.385, 8.174], [-1.551, 11.002, 8.174], [3.103, 5.385, 8.174], [1.551, 11.002, 8.174], [1.551, 3.625, 10.182], [-0.002, 9.228, 10.19], [4.655, 3.624, 10.184], [3.1, 9.229, 10.183], [0.002, 5.159, 10.377], [-1.552, 10.768, 10.362], [3.104, 5.161, 10.371], [1.548, 10.768, 10.36], [-0.005, 1.059, 10.5], [-1.548, 6.682, 10.541], [3.098, 1.061, 10.499], [1.548, 6.681, 10.543], [-0.002, 4.963, 12.551], [-1.562, 10.602, 12.527], [3.107, 4.94, 12.547], [1.55, 10.605, 12.528], [-0.009, 0.869, 12.67], [-1.546, 6.469, 12.729], [3.092, 0.866, 12.668], [1.559, 6.471, 12.731], [1.536, 2.352, 12.904], [0.007, 7.955, 13.06], [4.641, 2.35, 12.894], [3.112, 7.966, 12.916], [6.272, 7.684, 15.798], [4.482, 6.037, 14.788], [7.88, 5.918, 14.753], [4.515, 9.434, 14.982], [1.821, 9.426, 14.975], [3.133, 11.991, 14.764], [6.249, 11.765, 14.721], [2.988, 14.846, 14.998], [6.155, 14.631, 15.02], [8.314, 6.977, 17.324], [5.932, 5.548, 17.226], [3.479, 4.588, 17.324], [6.949, 9.595, 17.425], [4.4, 8.344, 17.441], [5.598, 12.019, 17.314], [3.123, 10.835, 17.214], [4.263, 14.445, 17.308], [1.773, 13.337, 17.094], [6.413, 7.668, 19.353], [3.999, 6.42, 19.353], [7.792, 5.171, 19.353], [5.034, 10.164, 19.353], [2.62, 8.916, 19.353], [3.654, 12.661, 19.353], [7.447, 11.413, 19.353], [2.276, 15.157, 19.353], [6.068, 13.909, 19.353], [8.309, 7.044, 21.348], [5.896, 5.796, 21.348], [3.482, 4.547, 21.348], [6.93, 9.54, 21.348], [4.516, 8.292, 21.348], [5.551, 12.037, 21.348], [3.137, 10.788, 21.348], [4.172, 14.533, 21.348], [1.758, 13.285, 21.348]]}, "structure_relaxed_by_DFT": {"cell_angstrom": [[6.206, 0.0, 0.0], [-3.103, 11.234, 0.0], [0.0, 0.0, 26.848]], "elements": ["Ta", "Ta", "Ta", "Ta", "C", "C", "C", "C", "Ta", "Ta", "Ta", "Ta", "Ta", "Ta", "Ta", "Ta", "C", "C", "C", "C", "Ta", "Ta", "Ta", "Ta", "Ta", "Ta", "Ta", "Ta", "C", "C", "C", "C", "Ta", "Ta", "Ta", "Ta", "Ta", "Ta", "Ta", "Ta", "C", "C", "C", "C", "Ta", "Ta", "Ta", "Ta", "Al", "Al", "Al", "Al", "Al", "Al", "Al", "Al", "Al", "Al", "Al", "Al", "Al", "Al", "Al", "Al", "Al", "Al", "Al", "Al", "Al", "Al", "Al", "Al", "Al", "Al", "Al", "Al", "Al", "Al", "Al", "Al", "Al", "Al", "Al", "Al"], "positions_angstrom": [[1.552, 1.054, 5.564], [0.0, 6.671, 5.564], [4.655, 1.054, 5.564], [3.103, 6.671, 5.564], [0.0, 2.546, 5.5], [-1.551, 8.163, 5.5], [3.103, 2.546, 5.5], [1.552, 8.163, 5.5], [1.552, 4.025, 5.847], [0.0, 9.642, 5.847], [4.654, 4.025, 5.847], [3.103, 9.642, 5.847], [-0.0, 2.325, 7.819], [-1.552, 7.942, 7.819], [3.102, 2.325, 7.819], [1.551, 7.942, 7.819], [1.551, 3.856, 7.987], [0.0, 9.474, 7.987], [4.654, 3.856, 7.987], [3.103, 9.474, 7.987], [0.0, 5.385, 8.174], [-1.551, 11.002, 8.174], [3.103, 5.385, 8.174], [1.551, 11.002, 8.174], [1.548, 3.63, 10.162], [-0.0, 9.233, 10.167], [4.654, 3.628, 10.162], [3.102, 9.24, 10.16], [0.003, 5.163, 10.356], [-1.55, 10.771, 10.337], [3.106, 5.164, 10.348], [1.556, 10.773, 10.334], [0.008, 1.076, 10.491], [-1.539, 6.691, 10.528], [3.109, 1.071, 10.49], [1.554, 6.691, 10.528], [0.002, 4.974, 12.517], [-1.553, 10.605, 12.49], [3.114, 4.951, 12.507], [1.558, 10.606, 12.481], [0.004, 0.873, 12.641], [-1.531, 6.483, 12.709], [3.105, 0.87, 12.637], [1.562, 6.48, 12.701], [1.553, 2.367, 12.846], [0.022, 7.99, 12.959], [4.656, 2.37, 12.845], [3.122, 7.977, 12.88], [6.289, 7.693, 15.693], [4.472, 6.013, 14.76], [7.885, 5.867, 14.713], [4.53, 9.435, 14.94], [1.86, 9.412, 14.926], [3.147, 11.992, 14.72], [6.294, 11.749, 14.674], [3.005, 14.826, 14.946], [6.153, 14.588, 14.974], [8.305, 6.984, 17.239], [5.891, 5.618, 17.185], [3.473, 4.566, 17.252], [6.914, 9.608, 17.324], [4.421, 8.321, 17.366], [5.577, 12.03, 17.234], [3.125, 10.818, 17.161], [4.234, 14.485, 17.242], [1.776, 13.312, 16.982], [6.406, 7.66, 19.271], [3.993, 6.412, 19.271], [7.785, 5.163, 19.271], [5.027, 10.156, 19.271], [2.614, 8.908, 19.271], [3.648, 12.653, 19.271], [7.44, 11.405, 19.271], [2.269, 15.149, 19.271], [6.061, 13.901, 19.271], [8.302, 7.036, 21.266], [5.889, 5.788, 21.266], [3.476, 4.539, 21.266], [6.923, 9.532, 21.266], [4.51, 8.284, 21.266], [5.544, 12.029, 21.266], [3.131, 10.78, 21.266], [4.165, 14.525, 21.266], [1.752, 13.277, 21.266]]}, "work_of_adhesion_is_capped": "The calculated work to part is larger than the metal's own work of cohesion, so the work of adhesion is the latter. The work to part is the interface's, and a margin of under about 0.1 J/m² doesn't settle which would break first.", "notes_on_the_results": {"warnings": ["The first layer's atoms have moved sideways against one another by 0.8 Å in rms, so that layer has turned or rearranged under the rest of the film, and the results are for that structure. In PET-MAD this placing takes 2.85 J/m² to part, against a median of 2.85 for all 16.", "By PET-MAD's energies of known phases, these two would react, by 0.14 eV an atom. This is their contact before any new phase has grown."]}, "run_times": ["search of a film's placings with PET-MAD (84 atoms): 55 s on 16 vCPUs (Intel Xeon).", "r²SCAN+rVV10 relaxation of a slab, 5 runs (36 to 84 atoms): 26 to 251 s each on 16 vCPUs (Intel Xeon)."]}